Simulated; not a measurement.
{"formula": "KNa2LiFe2Ti2Si8O24", "space_group": "Cc", "property": "orbital make-up of the electronic states", "method": {"name": "r²SCAN+U (U = 2.5 eV on Fe and 1.4 eV on Ti), with Löwdin's projections of the states", "program": "our DFT code", "known_error": "In our tests on eleven compounds of Cr to Ni, VASP's U, which acts on other orbitals than our DFT code's, gave the d states 1 to 9 points more of the valence edge, in one made the lowest empty state another band's, and moved the d states' centre up by up to 0.4 eV and the anion's p down by up to 0.6 in the five where those were compared, while another choice of orbitals often changes a share by 10 to 60% of itself."}, "notes": ["Our DFT code projects the states on free atoms' orbitals, made orthogonal by Löwdin's method, and our own script averages over energy, so counts and shares are approximate.", "A shell's centre is the mean energy of the middle 80% of its filled states, over all its element's atoms, and its marks are the means around their 10% and 90% points. Its count includes its share of the bonds, so a formally empty shell has one too.", "What a shell has below the lowest energy that is counted, as in the 2s bands of N, O and F, is left out, so its count can be short.", "Energies are from the valence-band top, and states are counted down to −12 eV, or −17 for K 3p. A shell may have gaps between its marks, so its centre is a mean and needn't be a level. Weight in a distant band can pull a mark far out, and the centre too.", "The U lowers the filled states of the shell that it acts on and raises the empty ones, so these figures depend on its size.", "The shares of the highest filled and the lowest empty state are means over any states that are degenerate with them. Those within 0.3 eV can differ, since a flatter band nearby can outweigh that state.", "The rest of the states lies in shells that aren't named, such as most elements' outer s, or in no orbital, as between the atoms. Most metals' empty p shells aren't projected on, so their neighbours' counts and shares take in part of that weight.", "The remaining notes are on the crystal's structure and ground state.", "In our tests on oxides, the gap in r²SCAN with a U missed measured ones by 0.5 eV on average, and was about as often too wide as too narrow.", "r²SCAN+U can choose the wrong magnetic order, or give one to a crystal that really has none."], "caution": "The crystal's structure or ground state is in some doubt; see the notes after the results.", "values": {"filled_shells": {"K 3p": {"electrons_per_atom": 6.0, "centre_eV": -13.47, "lower_mark_eV": -13.5, "upper_mark_eV": -13.4}, "Fe 3d": {"electrons_per_atom": 6.2, "centre_eV": -3.3, "lower_mark_eV": -6.1, "upper_mark_eV": -0.3}, "Ti 3d": {"electrons_per_atom": 1.9, "centre_eV": -4.92, "lower_mark_eV": -7.1, "upper_mark_eV": -2.7}, "Si 3p": {"electrons_per_atom": 0.9, "centre_eV": -6.95, "lower_mark_eV": -9.3, "upper_mark_eV": -4.4}, "O 2p": {"electrons_per_atom": 5.1, "centre_eV": -5.0, "lower_mark_eV": -8.3, "upper_mark_eV": -2.8}}, "shares_within_0.3_eV_of_the_valence_band_top_percent": {"Fe 3d": 89, "O 2p": 7, "Ti 3d": 3, "the rest": 1}, "shares_within_0.3_eV_of_the_conduction_band_bottom_percent": {"Ti 3d": 86, "O 2p": 9, "Si 3p": 1, "Fe 3d": 1, "the rest": 3}, "shares_of_the_highest_filled_state_percent": {"Fe 3d": 90, "O 2p": 7, "Ti 3d": 2, "the rest": 1}, "shares_of_the_lowest_empty_state_percent": {"Ti 3d": 85, "O 2p": 9, "Fe 3d": 2, "Si 3p": 1, "the rest": 3}, "other_spins_edge_below_the_valence_band_top_eV": 1.29, "other_spins_edge_above_the_conduction_band_bottom_eV": 0.02, "top_and_bottom_have_opposite_spins": false}, "structure": {"cell": {"a": 16.48, "b": 12.517, "c": 9.996, "beta": 115.67}, "sites": [["K", "4a", 0.0001, 0.0801, -0.0001], ["Na", "4a", 0.2348, 0.2001, 0.4423], ["Na", "4a", 0.2599, 0.2983, 0.0469], ["Li", "4a", 0.496, 0.0651, 0.9909], ["Fe", "4a", 0.0885, 0.4407, 0.8651], ["Fe", "4a", 0.338, 0.1823, 0.8486], ["Ti", "4a", 0.1568, 0.3254, 0.6479], ["Ti", "4a", 0.4114, 0.052, 0.6358], ["Si", "4a", 0.0221, 0.2297, 0.3353], ["Si", "4a", 0.1052, 0.3502, 0.1708], ["Si", "4a", 0.143, 0.0955, 0.808], ["Si", "4a", 0.2294, 0.0264, 0.1402], ["Si", "4a", 0.2706, 0.4757, 0.3599], ["Si", "4a", 0.3534, 0.407, 0.6893], ["Si", "4a", 0.3936, 0.148, 0.3333], ["Si", "4a", 0.475, 0.2732, 0.1656], ["O", "4a", 0.0351, 0.1166, 0.7238], ["O", "4a", 0.0425, 0.4493, 0.178], ["O", "4a", 0.0438, 0.3243, 0.6773], ["O", "4a", 0.073, 0.2405, 0.2249], ["O", "4a", 0.104, 0.2135, 0.4993], ["O", "4a", 0.1106, 0.3301, 0.0182], ["O", "4a", 0.1284, 0.432, 0.5267], ["O", "4a", 0.1592, 0.0515, 0.9711], ["O", "4a", 0.1667, 0.0053, 0.2265], ["O", "4a", 0.2027, 0.1976, 0.816], ["O", "4a", 0.2097, 0.3682, 0.3001], ["O", "4a", 0.2097, 0.4204, 0.841], ["O", "4a", 0.2855, 0.3095, 0.6715], ["O", "4a", 0.2867, 0.1354, 0.2105], ["O", "4a", 0.2941, 0.0738, 0.6531], ["O", "4a", 0.3328, 0.4901, 0.2707], ["O", "4a", 0.3422, 0.4503, 0.5289], ["O", "4a", 0.3762, 0.051, 0.0084], ["O", "4a", 0.3911, 0.1666, 0.4915], ["O", "4a", 0.3929, 0.2902, 0.0074], ["O", "4a", 0.4308, 0.255, 0.2851], ["O", "4a", 0.4487, 0.0442, 0.3213], ["O", "4a", 0.4575, 0.1694, 0.816], ["O", "4a", 0.46, 0.3788, 0.7794]], "relaxed_in": "r²SCAN+U (U = 2.5 eV on Fe and 1.4 eV on Ti)", "starting_structure": "a measured one from the Crystallography Open Database"}, "ground_state": {"method": "r²SCAN+U", "program": "our DFT code", "energy_above_hull_meV_per_atom": 0, "magnetic_order": "ferromagnetic", "kind_of_order_is_decided_in_this_method": false}, "notes_on_the_results": {"notes": ["The highest energy at which K 3p holds most of the states is −13.43 eV, and the next band begins 1.80 eV above that.", "The remaining notes are on the crystal's structure and ground state.", "The magnetic order is undecided, since the lowest states are too close to rank with confidence.", "The electrons with a U may settle in several states, and this is the lowest that a search found in this cell."]}, "run_times": {"this_property": ["Our DFT code, r²SCAN+U single point with density of states (80 atoms, 3×3×3 k-mesh, 6×6×6 k-mesh for the density of states, spin-polarised): 23 min on 16 vCPUs (AMD EPYC)."]}}